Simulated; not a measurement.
{"formula": "KNa4CuO2S", "space_group": "P4/mmm", "property": "relaxed structure and formation energy", "method": {"name": "r²SCAN", "program": "dft", "known_error": "On compounds other than oxides and halides in our tests, it missed measured formation enthalpies by 0.06 eV per atom and volumes by 1.6% on average. Its competing phases and elements may have used any of our builds. Put on one zero, their energies agreed within 0.13 meV per atom in nine of ten, but about one magnetic run in fifty ended in another state."}, "notes": ["A learned potential took the relaxation's first steps, and DFT finished it. No distortion of lower symmetry was looked for, except any that an order of spins or orbitals brings, so the crystal may be unstable against one.", "The hull is built from a list of measured and predicted phases of these elements, in the same method. Most of those were relaxed by a learned potential and then loosely by DFT, which in a few left the potential's cell as it was.", "In our tests the cohesive energies of 22 transition metals missed by 0.4 eV per atom on average, and a compound carries its elements' errors in proportion.", "Our list of phases has no other structure of this formula, so none was compared.", "r²SCAN binds monovalent Cu in oxides too weakly against divalent Cu and the metal, by about 0.1 eV for each Cu atom in our test against measurement. So it makes Cu₂O unstable against CuO and Cu, though the real one is stable.", "r²SCAN puts Cu's and Ag's filled d levels too high, so such a compound's gap is typically 0.6 to 1.1 eV too narrow, and can close."], "structure": {"cell": {"a": 4.547, "c": 8.668}, "sites": [["K", "1a", 0, 0, 0], ["Na", "4i", 0, 0.5, 0.2484], ["Cu", "1b", 0, 0, 0.5], ["O", "2g", 0, 0, 0.2945], ["S", "1c", 0.5, 0.5, 0]], "relaxed_in": "r²SCAN", "before_relaxation": {"source": "a calculated one from the Open Quantum Materials Database", "space_group": "P4/mmm", "cell": {"a": 4.537, "c": 8.697}, "sites": [["K", "1a", 0, 0, 0], ["Na", "4i", 0, 0.5, 0.2479], ["Cu", "1b", 0, 0, 0.5], ["O", "2g", 0, 0, 0.2941], ["S", "1c", 0.5, 0.5, 0]]}}, "values": {"formation_energy_eV_per_atom": -1.239, "energy_above_hull_meV_per_atom": 24, "cohesive_energy_eV_per_atom": 3.2, "band_gap_eV": 2.01, "gap_is_direct": false, "least_direct_gap_eV": 2.09, "density_g_per_cm3": 2.4, "volume_Å3_per_atom": 19.92, "magnetic_order": "none", "dimensions_of_bonding": 3, "is_polar": false, "nearest_neighbours_Å": {"Cu–O": 1.78, "Na–O": 2.31, "K–O": 2.55, "Na–S": 3.13}, "neighbours": {"K": "2 O at 2.55 Å (180° apart), 8 Na at 3.13 Å and 4 S at 3.22 Å [KO₂S₄ octahedron]", "Na": "2 O at 2.31 Å (160° apart), 2 K at 3.13 Å and 2 S at 3.13 Å [NaO₂S₂, with angles of 93, 97 and 160°]", "Cu": "2 O at 1.78 Å (180° apart)", "O": "1 Cu at 1.78 Å, 4 Na at 2.31 Å and 1 K at 2.55 Å [OCuNa₄K octahedron, angles 80 to 100°]", "S": "8 Na at 3.13 Å and 4 K at 3.22 Å [SNa₈K₄ cuboctahedron]"}, "shortest_distances_of_other_pairs_Å": {"Na–Cu": 3.15, "Na–Na": 3.22}, "lowest_mixture_of_other_formulas": [{"formula": "Na5CuO2S", "space_group": "P4/mmm", "share_of_atoms": 0.5, "formation_energy_eV_per_atom": -1.266, "structure_is_from": "the Materials Project"}, {"formula": "KNa2CuO2", "space_group": "Pnnm", "share_of_atoms": 0.333, "formation_energy_eV_per_atom": -1.241, "structure_is_from": "Alexandria"}, {"formula": "KNaS", "space_group": "Pnma", "share_of_atoms": 0.167, "formation_energy_eV_per_atom": -1.295, "structure_is_from": "the Materials Project"}], "energy_above_that_mixture_meV_per_atom": 24}, "notes_on_the_results": {"notes": ["Through its 2 O and 2 S, Na shares edges with 5 Na, and corners with 10 Na (Na–S/O–Na 93 to 180°). That count leaves out K and Cu.", "The formation energy is relative to bcc K, bcc Na, fcc Cu, O₂ molecules and orthorhombic S₈.", "No moments survive from a start with parallel spins.", "The band gap is indirect, from Z to Γ. The least direct gap lies at Γ."]}, "run_times": {"relaxation_and_ground_state": ["The learned potential PET-MAD, first guess at the structure, which DFT may not use (9 atoms): 14 s on 4 vCPUs (AMD EPYC).", "r²SCAN single point, 2 runs (9 atoms): 10 s (75 k-points, spin-polarised) and 10 s (192 k-points) on 4 vCPUs (Intel Xeon).", "r²SCAN relaxation (9 atoms, 75 k-points, 5 steps): 14 s on 4 vCPUs (Intel Xeon).", "r²SCAN single point with band energies, 2 runs (9 atoms, 75 k-points): 12 s (bands at 13 k-points) and 15 s (bands at 59 k-points) on 4 vCPUs (Intel Xeon).", "Together these used 5.0 vCPU-minutes."]}}